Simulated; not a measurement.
{"formula": "C24H28Ni2", "space_group": "P-1", "property": "refractive index and optical absorption", "method": {"name": "r²SCAN+rVV10 by independent particles, moved to HSE06's gap, without excitons, local fields, phonons or spin–orbit coupling", "program": "dft", "known_error": "We have no test on magnets, and in our tests on 54 other crystals with direct gaps over 1.2 eV, it missed the refractive index measured below the gap by 3% on average."}, "notes": ["HSE06 can open a false gap in a magnetic chalcogenide, pnictide or intermetallic compound of V, Cr, Fe, Co or Ni that is really a metal, or make a real gap far too wide: in one of our tests three times the measured one.", "The onsets share the error of HSE06's gap. In our tests on 44 magnetic insulators of 3d metals, HSE06 missed the measured gap, mostly an edge of absorption, by 0.7 eV on average, and was usually too wide.", "Coordinates of k are in the reciprocal axes of the conventional cell.", "The remaining notes are on the crystal's structure and ground state.", "Without a U, the gap in r²SCAN+rVV10 of a compound with moments on an open d shell can be several times too narrow.", "r²SCAN+rVV10 can choose the wrong magnetic order, or give one to a crystal that really has none."], "caution": "Some of these results are doubtful; see the notes after them.", "values": {"refractive_index_at_long_wavelengths": 1.94, "electronic_permittivity": 3.76, "refractive_index_at_589_nm": 2.15, "refractive_index_at_589_nm_by_polarisation": {"at 10° from b": 1.82, "at 46° from a": 1.83, "at 41° from c": 2.68}, "birefringence_at_long_wavelengths": 0.469, "birefringence_at_589_nm": 0.864, "abbe_number": null, "onset_of_direct_absorption_at_1_per_μm_eV": 2.33, "onset_above_band_gap_eV": 0.1, "onset_of_direct_absorption_at_10_per_μm_eV": 2.84, "direct_absorption_at_589_nm_per_μm": 0, "efficiency_of_an_ideal_solar_cell_0.5_μm_thick_by_direct_absorption_percent": 13.4}, "structure": {"cell": {"a": 7.305, "b": 8.071, "c": 9.721, "alpha": 68.12, "beta": 90.02, "gamma": 62.66}, "sites": [["Ni", "2i", 0.1534, 0.0758, 0.2978], ["C", "2i", 0.0226, 0.8781, 0.3747], ["C", "2i", 0.057, 0.8918, 0.5134], ["C", "2i", 0.0987, 0.687, 0.3503], ["C", "2i", 0.1198, 0.9148, 0.7363], ["C", "2i", 0.1617, 0.7724, 0.6685], ["C", "2i", 0.2513, 0.294, 0.1698], ["C", "2i", 0.2195, 0.8582, 0.8926], ["C", "2i", 0.2443, 0.1866, 0.0842], ["C", "2i", 0.3094, 0.5469, 0.743], ["C", "2i", 0.3977, 0.1469, 0.309], ["C", "2i", 0.3901, 0.9741, 0.1684], ["C", "2i", 0.4842, 0.949, 0.3076], ["H", "2i", 0.0127, 0.3713, 0.6299], ["H", "2i", 0.1213, 0.7139, 0.2343], ["H", "2i", 0.1581, 0.4573, 0.1366], ["H", "2i", 0.1186, 0.9677, 0.9365], ["H", "2i", 0.1473, 0.2537, 0.9735], ["H", "2i", 0.2496, 0.5649, 0.4266], ["H", "2i", 0.2527, 0.4631, 0.7062], ["H", "2i", 0.2505, 0.7055, 0.9707], ["H", "2i", 0.3307, 0.4868, 0.8662], ["H", "2i", 0.3696, 0.8574, 0.8938], ["H", "2i", 0.4444, 0.1792, 0.397], ["H", "2i", 0.4656, 0.5086, 0.7157], ["H", "2i", 0.4215, 0.8538, 0.1329], ["H", "2i", 0.3945, 0.1939, 0.6052]], "relaxed_in": "r²SCAN+rVV10", "starting_structure": "a measured one from the Crystallography Open Database"}, "ground_state": {"method": "r²SCAN+rVV10", "program": "dft", "energy_above_hull_meV_per_atom": 170, "magnetic_order": "antiferromagnetic"}, "notes_on_the_results": {"notes": ["Every transition is moved up by 1.42 eV, which makes the least direct gap 2.23 eV, as in HSE06. That is also its band gap.", "The transition across r²SCAN+rVV10's least direct gap, at the zone-boundary point k = (0, 0.5, 0.5), is weak: its Kane energy 2|p|²/m is 0.01 eV, as a mean over polarisations. The first transition at that point whose mean Kane energy is 1 eV or more lies 0.83 eV higher.", "Some polarisation reaches 1 per μm at 2.29 eV, and at 2.87 eV all of them do, a spread of 0.58 eV. The first polarisation lies at 33° from c and the last at 24° from b, 80° apart. In between, the strongest absorption falls back to 0.01 per μm, at 2.77 eV.", "Up to 9 eV, the mean ε₂, smoothed by 0.1 eV, has 5 peaks, of which the lowest in energy and the most prominent are 6.3 at 3.2 eV, 1.3 at 4.7 eV, 2.0 at 5.9 eV and 2.3 at 6.8 eV.", "The mean index rises by 0.2401 from 656 to 486 nm, for an Abbe number of 4.8, which doesn't count, since the crystal absorbs at or near those wavelengths.", "Sunlight (AM1.5G) offers 10.2 mA/cm² above the band gap of 2.23 eV, of which a film 500 nm thick on a mirror, with no reflection at its front, absorbs 7.6. With only the radiative loss of a perfect absorber with that gap, a film's efficiency would be 13.4%. That is as uncertain as the absorption near the edge.", "The shift exceeds the gap that it corrects, so the strength of the absorption near the edge is uncertain. Where that absorption is strong, the index is uncertain too, even at long wavelengths. In a magnet one shift for all transitions is crude, and those within an ion's own shell, which colour many such crystals, are missing.", "The remaining notes are on the crystal's structure and ground state.", "Its volume ends 6% smaller than in the measured structure from which it began. The calculation leaves out thermal and zero-point expansion.", "Against the structure on which the magnetic orders were first compared, the lowest one's relaxation strains the crystal by up to 2.0% and shifts atoms by up to 0.14 Å."]}, "run_times": {"this_property": ["HSE06 single point with band energies (54 atoms, 18 k-points, bands at 6 k-points, spin-polarised): 84 s on 16 vCPUs (AMD EPYC).", "r²SCAN+rVV10 single point with independent-particle optics (54 atoms, 100 k-points, 210 bands, k·p interpolation between the k-points, spin-polarised): 4.4 min on 16 vCPUs (AMD EPYC).", "r²SCAN+rVV10 single point with independent-particle optics (54 atoms, 100 k-points, 1 k-point for the optics, 74 empty bands, spin-polarised): 3.7 min on 16 vCPUs (AMD EPYC).", "Together these used 2.5 vCPU-hours."]}}